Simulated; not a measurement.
{"formula": "CsAcVS4", "space_group": "P2_1/m", "property": "electric field gradients and quadrupole couplings", "method": {"name": "r²SCAN+rVV10", "program": "dft", "known_error": "In our tests on 74 crystals, none a known magnet or with a U, 83 quadrupole couplings lay typically 10% from the measured ones, but small ones can be far off, and in four salts with nearly degenerate d orbitals Fe's Mössbauer splittings were mostly 1.6 to 3 times too large."}, "notes": ["The gradients are for atoms at rest. Vzz is the tensor's principal value of largest size. A coupling is the size of eQVzz/h, for the isotope's tabulated quadrupole moment Q (Stone, IAEA, INDC(NDS)-0833, 2021). A site's number counts its element's sites in the structure's order.", "We haven't compared a gradient at Ac with measurement, so the known error doesn't cover it.", "The gradients are those of the magnetic state, whose order, uneven filling of the orbitals or slight distortion can give a site a gradient or an asymmetry that the structure's symmetry forbids. Where it makes a site's atoms differ, the largest is given. An NQR line leaves out the hyperfine field of that order, which would split it.", "The values leave out spin–orbit coupling.", "The remaining notes are on the crystal's structure and ground state.", "Without a U, the gap in r²SCAN+rVV10 of a compound with moments on an open d shell can be several times too narrow.", "r²SCAN+rVV10 can choose the wrong magnetic order, or give one to a crystal that really has none."], "caution": "Some of these results are doubtful; see the notes after them.", "structure": {"cell": {"a": 6.866, "b": 6.784, "c": 9.431, "beta": 108.38}, "sites": [["Cs", "2e", 0.2285, 0.25, 0.4373], ["Ac", "2e", 0.2669, 0.25, 0.9521], ["V", "2e", 0.7126, 0.25, 0.8233], ["S", "2e", 0.8903, 0.25, 0.062], ["S", "2e", 0.8951, 0.25, 0.6717], ["S", "4f", 0.5041, 0.0006, 0.2132]], "relaxed_in": "r²SCAN+rVV10", "starting_structure": "a calculated one from the Alexandria database"}, "values": {"sites": {"Cs": {"Vzz_1e21_V_per_m2": 4.36, "asymmetry": 0.15, "isotope": "133Cs", "quadrupole_coupling_size_MHz": 0.362, "highest_NQR_line_MHz": 0.077}, "Ac": {"Vzz_1e21_V_per_m2": 19.5, "asymmetry": 0.52}, "V": {"Vzz_1e21_V_per_m2": -8.36, "asymmetry": 0.23, "Vzz_axis": "at 51° to its shortest bond (to S)", "isotope": "51V", "quadrupole_coupling_size_MHz": 10.5, "highest_NQR_line_MHz": 2.24}, "S1": {"Vzz_1e21_V_per_m2": 2.78, "asymmetry": 0.95, "isotope": "33S", "quadrupole_coupling_size_MHz": 4.67, "highest_NQR_line_MHz": 2.66}, "S2": {"Vzz_1e21_V_per_m2": -1.25, "asymmetry": 0.29, "isotope": "33S", "quadrupole_coupling_size_MHz": 2.1, "highest_NQR_line_MHz": 1.06}, "S3": {"Vzz_1e21_V_per_m2": -2.15, "asymmetry": 0.4, "isotope": "33S", "quadrupole_coupling_size_MHz": 3.61, "highest_NQR_line_MHz": 1.85}}}, "ground_state": {"method": "r²SCAN+rVV10", "program": "dft", "energy_above_hull_meV_per_atom": 48, "magnetic_order": "antiferromagnetic"}, "notes_on_the_results": {"notes": ["By Löwdin's projections, V's d orbitals hold 3.67 electrons, and dxy + dx²−y² − (dxz + dyz)/2 − dz² is −0.52, with z along the axis of Vzz. These counts move charge from anions to cations, so they compare only between sites with like neighbours, and to about 0.03 electron. A positive imbalance makes Vzz more positive, but uneven p orbitals, which aren't counted, often outweigh it.", "Where the asymmetry is near 1, Vzz's sign and axis say little.", "The remaining notes are on the crystal's structure and ground state.", "The ground state's band edges weren't searched for again with spin–orbit coupling, so its gap with that may be too wide."]}, "run_times": {"this_property": ["r²SCAN+rVV10 single point with electric field gradients (28 atoms, 48 k-points, spin-polarised): 3.5 min on 16 vCPUs (Intel Xeon).", "r²SCAN+rVV10 single point (28 atoms, 48 k-points, spin-polarised): 3.0 min on 16 vCPUs (AMD EPYC).", "Together these used 1.7 vCPU-hours."]}}